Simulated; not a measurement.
{"formula": "BiFeO3", "space_group": "R3c", "property": "the elastic constants, and the bulk, shear and Young's moduli", "method": {"name": "small strains, starting from the crystal as relaxed in rVV10", "program": "VASP 6.6.1", "run_in": "rVV10", "as_run": ["VASP strained the relaxed crystal, in rVV10."], "by_quantity": ["bulk modulus: rVV10, Hill's mean"], "in_general": "The cell is strained slightly along each independent direction, its atoms are relaxed, and the elastic constants are read from the stresses, in the ground state's own method and magnetic order. The moduli are Hill's means for a dense polycrystal at 0 K. They say how a perfect crystal gives at first, and nothing of when it yields or breaks. Our DFT code, VASP or ABINIT gives the forces and stresses, and our own scripts fit the constants to them. Outside our DFT code they also relax the atoms, and they correct VASP's stress for its cutoff."}, "notes": ["VASP strained the relaxed crystal, in rVV10."], "caution": "Some of these results are doubtful; see the notes after them.", "values": {"bulk_modulus_in_GPa": 109, "shear_modulus_in_GPa": 36, "Young's_modulus_in_GPa": 96}, "structure": {"cell": {"a": 5.641, "c": 13.928}, "sites": [["Bi", "6a", 0, 0, 0], ["Fe", "6a", 0, 0, 0.2274], ["O", "18b", 0.0995, 0.3493, 0.29]], "relaxed_in": "rVV10", "starting_structure": "a measured one from the Crystallography Open Database"}, "notes_on_the_results": {"notes": ["Elastic constants in GPa (atoms relaxed under strains of about 1%, x along a and y in the plane of a and b): C₁₁ = 209, C₁₂ = 123, C₁₃ = 56.5, C₃₃ = 137, C₄₄ = 33.6, C₁₄ = 22.3.", "A polycrystal, by Hill's mean: bulk modulus 109 GPa, shear modulus 35.6 GPa, Young's modulus 96.3 GPa, Poisson's ratio 0.35. The crystal is so anisotropic that the mean is only a rough guide, since Reuss's and Voigt's bounds put the shear modulus between 27.9 and 43.3 GPa."]}, "run_times": {"this_calculation": ["The learned potential PET-OMat, finite-difference Hessian to precondition DFT's relaxation, 5 runs (10 atoms): 9 to 19 s each on 4 vCPUs, summing to 74 s.", "VASP, rVV10 relaxation in a fixed cell for the elastic constants, 5 runs (10 atoms, 432 k-points, spin-polarised): from 12 min (2 steps) to 30 min (3 steps) on 16 vCPUs, summing to 1.7 h.", "Together these used 28 vCPU-hours."]}}